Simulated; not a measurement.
{"material": "ZrNi₂Ga on c-BN(001)", "family": "contacts to nitride semiconductors", "design": {"semiconductor": "c-BN", "face": "(001)", "contact": "ZrNi2Ga"}, "name": "ZrNi₂Ga on c-BN(001)", "semiconductor": "c-BN", "semiconductor_face": "(001)", "contact": "ZrNi2Ga", "contact_structure": "relaxed from COD 1522464", "contact_space_group": "Fm-3m", "spin": "none, so any magnetic order is left out", "terminating_element": null, "segregated_element": null, "method": "Periodic cells of alternating semiconductor and contact, each with two interfaces and its own orientation of the contact, which takes the strain. The learned potential PET-MAD chose each cell's endings and arrangement. Our DFT code then relaxed all but the semiconductor's middle in r²SCAN (PAW, 480 eV). A barrier joins r²SCAN's Fermi level to the bulk's HSE06 band edges through the electrostatic potential in that middle, with spin–orbit coupling in the valence edge. It and the interface energy are means of the cell's two interfaces. The interface energy is against the bulk semiconductor and the strained contact, whose strain energy is the learned potential's, at the chemical potentials given, which are in the middle of any range that is left free, and against the pure element for any added atoms. That with no reservoir has each cell at the potentials that favour it least, of those that the two crystals allow. A relaxation has settled once its forces are under 0.12 eV/Å and the next step promises under 0.03 eV, or once they are under 0.35 eV/Å and two steps have gained under 0.03 eV.", "check_against_measurements": {"summary": "This method failed its comparison with measurements on such contacts. Against published electron barriers of 13 contacts on GaN and AlN, it was 1.16 eV off (root mean square), though studies of n-type and p-type layers differ by more than that among themselves. Within one study, the difference between two contacts was 1.00 eV off, which is worse than the 0.42 eV of predicting none. AlGaN₂, BN, most compounds and interface energies are unchecked. That comparison came before the search was made to favour stoichiometric faces, and a rerun of most of its cases was still worse than predicting none. The calculated gaps of GaN and AlN are 3.15 and 5.61 eV, against a measured 3.43 (Liu et al., MRS Proceedings) and 6.02 (Physical Review B 82, 075208, 2010). So these values are this method's, and aren't known to be a real contact's.", "properties": {}}, "notes": ["with one cell, the barrier is that of the arrangement found, and another search could give a different one", "every interface is clean and at 0 K; the search lets the outer 3 to 4 Å of each crystal mix, which for a reactive metal can take up most or all of the contact, as that may be only 11 Å thick", "the search is short and can miss the lowest arrangement, and the barriers have no image lowering or band bending", "the k-mesh is shifted to leave out the zone's centre, so states at a band's very edge aren't sampled; a negative barrier means that the Fermi level lies in the band, and its size is rough", "VASP supplied the band edges' small steps from the k-mesh to the true extrema, and the spin–orbit shift", "in choosing the cells, any more or less N than a stoichiometric face has was priced at whichever end of the semiconductor's range of chemical potentials favours it least"], "electron_barrier_eV": 2.86, "hole_barrier_eV": 2.92, "hse06_band_gap_eV": 5.78, "interface_energy_J_per_m2": 3.57, "interface_energy_with_no_reservoir_J_per_m2": 4.25, "values_are": "means over the cells", "cells_without_a_result": 0, "barrier_standard_error_eV": 0.27, "barrier_standard_error_is": "from the 0.27 eV by which such a contact's cells usually scatter", "chemical_potentials_against_the_elements_eV": {"B": -1.32, "N": -1.32, "Zr": -0.72, "Ni": -0.36, "Ga": -0.72}, "cells": [{"contact_face": "(100)", "contact_strains_percent": [-5.8, -5.8], "area_angstrom2": 32.6, "formula": "B45Ga10N46Ni16Zr10", "electron_barrier_eV": 2.86, "hole_barrier_eV": 2.92, "interface_energy_J_per_m2": 3.57, "k_mesh": [6, 6, 1], "largest_force_eV_per_angstrom": 0.301, "relaxation_settled": true, "thickest_mixed_layer_angstrom": 0.0, "contact_atoms": 36, "contact_atoms_over_3.6_angstrom_from_the_semiconductors": 22, "structure_from_the_learned_potential": {"lattice_angstrom": [[2.555, 5.11, 0.0], [-5.11, 2.555, 0.0], [1.449, 1.079, 32.693]], "species": ["Ga", "Zr", "Zr", "Ga", "Ni", "Ni", "Ni", "Ni", "Ga", "Ga", "Zr", "Zr", "N", "N", "N", "B", "B", "B", "B", "B", "N", "N", "N", "N", "N", "B", "B", "B", "B", "B", "N", "N", "N", "N", "N", "B", "B", "B", "B", "B", "N", "N", "N", "N", "N", "B", "B", "B", "B", "B", "N", "N", "N", "N", "N", "B", "B", "B", "B", "B", "N", "N", "N", "N", "N", "B", "B", "B", "B", "B", "N", "N", "N", "N", "N", "B", "B", "B", "B", "B", "N", "N", "N", "N", "N", "B", "B", "B", "B", "B", "N", "N", "N", "N", "N", "B", "B", "B", "B", "B", "N", "N", "N", "Zr", "Zr", "Ga", "Ga", "Ni", "Ni", "Ni", "Ni", "Ga", "Zr", "Zr", "Ga", "Ni", "Ni", "Ni", "Ni", "Zr", "Zr", "Ga", "Ga", "Ni", "Ni", "Ni", "Ni"], "cartesian_positions_angstrom": [[-1.446, 5.132, -13.062], [1.066, 3.818, -13.06], [-2.678, 2.573, -12.988], [-0.15, 1.261, -12.93], [-2.142, 6.948, -11.442], [-0.766, 3.256, -11.328], [0.457, 5.719, -11.334], [-3.228, 4.485, -11.28], [-2.907, 2.53, -10.03], [1.279, 3.747, -9.858], [-0.301, 1.322, -9.564], [-1.225, 4.975, -9.322], [1.163, 5.034, -8.167], [-3.854, 2.497, -8.177], [-1.269, 2.718, -8.114], [-2.584, 7.582, -7.324], [-2.595, 2.582, -7.295], [-0.001, 5.101, -7.157], [-2.2, 5.099, -7.095], [-0.296, 2.586, -7.06], [-0.006, 1.288, -6.374], [-2.553, 6.362, -6.339], [-2.563, 3.847, -6.329], [-2.553, 1.292, -6.315], [0.017, 3.812, -6.284], [-3.838, 3.848, -5.434], [-1.265, 6.401, -5.405], [-1.288, 1.269, -5.404], [1.3, 3.809, -5.4], [-1.286, 3.832, -5.369], [-3.836, 2.564, -4.53], [1.288, 5.099, -4.526], [-3.836, 5.106, -4.505], [-1.277, 5.114, -4.51], [-1.278, 2.551, -4.504], [0.007, 5.11, -3.608], [-2.562, 2.554, -3.606], [-2.55, 5.115, -3.596], [0.004, -0.002, -3.615], [-0.0, 2.555, -3.59], [0.0, 6.387, -2.71], [-2.555, 3.832, -2.71], [-2.555, 6.387, -2.71], [0.0, 1.278, -2.71], [0.0, 3.832, -2.71], [1.278, 3.832, -1.807], [-1.278, 1.278, -1.807], [-1.278, 3.832, -1.807], [-1.278, 6.387, -1.807], [-3.832, 3.832, -1.807], [1.278, 5.11, -0.903], [-1.278, 2.555, -0.903], [-1.278, 5.11, -0.903], [-3.832, 2.555, -0.903], [-3.832, 5.11, -0.903], [-2.555, 5.11, 0.0], [0.0, 0.0, 0.0], [0.0, 2.555, 0.0], [0.0, 5.11, 0.0], [-2.555, 2.555, 0.0], [-2.555, 6.387, 0.903], [0.0, 1.278, 0.903], [0.0, 3.832, 0.903], [0.0, 6.387, 0.903], [-2.555, 3.832, 0.903], [-1.278, 3.832, 1.807], [-1.278, 6.387, 1.807], [-3.832, 3.832, 1.807], [1.278, 3.832, 1.807], [-1.278, 1.278, 1.807], [-1.278, 5.11, 2.71], [-3.832, 2.555, 2.71], [-3.832, 5.11, 2.71], [1.278, 5.11, 2.71], [-1.278, 2.555, 2.71], [0.004, 2.557, 3.596], [0.002, 5.108, 3.596], [-2.554, 2.561, 3.604], [-2.557, 5.109, 3.611], [-0.001, -0.01, 3.602], [0.007, 1.271, 4.498], [-0.003, 6.388, 4.501], [0.007, 3.831, 4.506], [-2.565, 6.381, 4.523], [-2.547, 3.839, 4.518], [-1.274, 1.262, 5.353], [-1.29, 6.406, 5.396], [-1.255, 3.846, 5.394], [-3.821, 3.814, 5.396], [1.262, 3.824, 5.424], [-1.259, 2.559, 6.274], [-3.847, 2.558, 6.312], [1.259, 5.101, 6.314], [-1.253, 5.113, 6.333], [1.271, 2.545, 6.362], [-0.03, 2.256, 7.056], [0.011, 5.467, 7.086], [-2.544, 2.542, 7.158], [2.523, 5.071, 7.287], [-2.472, 5.078, 7.327], [-0.159, 1.282, 8.112], [-2.46, 3.709, 8.166], [-2.497, 6.368, 8.17], [-2.408, 1.307, 9.327], [-3.87, 4.788, 9.562], [-1.19, 3.81, 9.855], [-2.516, 7.288, 10.029], [0.63, 4.418, 11.262], [-3.157, 2.996, 11.34], [-0.691, 1.763, 11.328], [-1.837, 5.494, 11.442], [-3.811, 4.927, 12.938], [-2.587, 7.506, 12.983], [-1.242, 3.604, 13.058], [-0.018, 6.197, 13.05], [-0.62, 1.69, 14.698], [-1.945, 5.579, 14.621], [-3.233, 3.004, 14.637], [0.686, 4.28, 14.705], [-3.813, 4.896, 16.339], [-0.018, 6.212, 16.351], [-1.27, 3.637, 16.312], [-2.558, 7.47, 16.379], [0.615, 4.25, 17.98], [-3.171, 3.039, 18.082], [-1.927, 5.509, 18.026], [-0.627, 1.766, 18.018]]}, "structure_relaxed_in_r2scan": {"lattice_angstrom": [[2.555, 5.11, 0.0], [-5.11, 2.555, 0.0], [1.495, 1.227, 32.912]], "species": ["Ga", "Zr", "Zr", "Ga", "Ni", "Ni", "Ni", "Ni", "Ga", "Ga", "Zr", "Zr", "N", "N", "N", "B", "B", "B", "B", "B", "N", "N", "N", "N", "N", "B", "B", "B", "B", "B", "N", "N", "N", "N", "N", "B", "B", "B", "B", "B", "N", "N", "N", "N", "N", "B", "B", "B", "B", "B", "N", "N", "N", "N", "N", "B", "B", "B", "B", "B", "N", "N", "N", "N", "N", "B", "B", "B", "B", "B", "N", "N", "N", "N", "N", "B", "B", "B", "B", "B", "N", "N", "N", "N", "N", "B", "B", "B", "B", "B", "N", "N", "N", "N", "N", "B", "B", "B", "B", "B", "N", "N", "N", "Zr", "Zr", "Ga", "Ga", "Ni", "Ni", "Ni", "Ni", "Ga", "Zr", "Zr", "Ga", "Ni", "Ni", "Ni", "Ni", "Zr", "Zr", "Ga", "Ga", "Ni", "Ni", "Ni", "Ni"], "cartesian_positions_angstrom": [[-1.404, 5.02, -13.138], [1.134, 3.718, -13.213], [-2.657, 2.465, -12.91], [-0.117, 1.157, -12.912], [-2.218, 6.748, -11.361], [-0.619, 3.21, -11.347], [0.45, 5.563, -11.355], [-3.23, 4.424, -11.32], [-2.928, 2.436, -10.031], [1.419, 3.524, -9.536], [-0.305, 1.263, -9.567], [-1.157, 4.862, -9.266], [1.147, 5.014, -8.152], [-3.854, 2.508, -8.181], [-1.271, 2.709, -8.115], [-2.567, 7.589, -7.315], [-2.596, 2.586, -7.306], [0.0, 5.11, -7.137], [-2.282, 5.117, -7.162], [-0.261, 2.595, -7.094], [-0.008, 1.29, -6.364], [-2.548, 6.37, -6.331], [-2.562, 3.857, -6.333], [-2.555, 1.296, -6.312], [0.01, 3.821, -6.279], [-3.833, 3.852, -5.445], [-1.268, 6.408, -5.419], [-1.295, 1.274, -5.42], [1.294, 3.812, -5.412], [-1.296, 3.83, -5.387], [-3.837, 2.57, -4.522], [1.289, 5.107, -4.519], [-3.835, 5.108, -4.508], [-1.276, 5.116, -4.508], [-1.281, 2.553, -4.505], [0.005, 5.109, -3.614], [-2.561, 2.555, -3.613], [-2.555, 5.109, -3.61], [0.003, 0.003, -3.616], [-0.001, 2.553, -3.607], [0.0, 6.387, -2.71], [-2.555, 3.832, -2.71], [-2.555, 6.387, -2.71], [0.0, 1.278, -2.71], [0.0, 3.832, -2.71], [1.278, 3.832, -1.807], [-1.278, 1.278, -1.807], [-1.278, 3.832, -1.807], [-1.278, 6.387, -1.807], [-3.832, 3.832, -1.807], [1.278, 5.11, -0.903], [-1.278, 2.555, -0.903], [-1.278, 5.11, -0.903], [-3.832, 2.555, -0.903], [-3.832, 5.11, -0.903], [-2.555, 5.11, 0.0], [0.0, 0.0, 0.0], [0.0, 2.555, 0.0], [0.0, 5.11, 0.0], [-2.555, 2.555, 0.0], [-2.555, 6.387, 0.903], [0.0, 1.278, 0.903], [0.0, 3.832, 0.903], [0.0, 6.387, 0.903], [-2.555, 3.832, 0.903], [-1.278, 3.832, 1.807], [-1.278, 6.387, 1.807], [-3.832, 3.832, 1.807], [1.278, 3.832, 1.807], [-1.278, 1.278, 1.807], [-1.278, 5.11, 2.71], [-3.832, 2.555, 2.71], [-3.832, 5.11, 2.71], [1.278, 5.11, 2.71], [-1.278, 2.555, 2.71], [0.002, 2.557, 3.608], [0.001, 5.11, 3.611], [-2.554, 2.565, 3.616], [-2.558, 5.115, 3.615], [-0.0, -0.003, 3.613], [0.0, 1.276, 4.506], [-0.006, 6.39, 4.506], [0.003, 3.831, 4.512], [-2.572, 6.385, 4.52], [-2.553, 3.85, 4.521], [-1.277, 1.261, 5.387], [-1.3, 6.4, 5.413], [-1.258, 3.848, 5.412], [-3.831, 3.815, 5.421], [1.259, 3.839, 5.447], [-1.263, 2.566, 6.279], [-3.847, 2.553, 6.313], [1.251, 5.109, 6.338], [-1.265, 5.122, 6.325], [1.262, 2.55, 6.363], [-0.04, 2.295, 7.1], [-0.014, 5.384, 7.166], [-2.552, 2.554, 7.138], [2.525, 5.067, 7.306], [-2.482, 5.1, 7.311], [-0.149, 1.279, 8.116], [-2.451, 3.702, 8.151], [-2.509, 6.366, 8.18], [-2.285, 1.411, 9.269], [-3.811, 4.787, 9.57], [-0.933, 3.996, 9.489], [-2.421, 7.267, 10.035], [0.688, 4.397, 11.318], [-2.996, 3.004, 11.365], [-0.643, 1.94, 11.354], [-1.636, 5.405, 11.355], [-3.704, 4.973, 12.937], [-2.47, 7.547, 12.899], [-1.152, 3.676, 13.235], [0.09, 6.246, 13.121], [-0.489, 1.615, 14.766], [-1.904, 5.76, 14.729], [-3.27, 3.011, 14.751], [0.898, 4.374, 14.773], [-3.736, 4.964, 16.446], [0.079, 6.253, 16.465], [-1.184, 3.69, 16.285], [-2.471, 7.526, 16.643], [0.586, 4.26, 18.153], [-2.975, 3.141, 18.191], [-1.81, 5.444, 18.155], [-0.58, 1.936, 18.153]]}}], "notes_on_the_results": {"notes": ["the search could add or remove atoms at the chemical potentials given, as if from a reservoir, and the interface energy includes what that gained; had the two crystals been their only source, with pure elements left over, the same cells would give 4.25 J/m², or less if those elements reacted in turn"]}, "run_times": ["structure search with the learned potential PET-MAD (127 atoms): 884 s on 16 vCPUs (AMD EPYC).", "r²SCAN relaxation in our DFT code (127 atoms): 169 s on 16 vCPUs (AMD EPYC).", "r²SCAN single point in our DFT code (127 atoms): 687 s on 16 vCPUs (AMD EPYC)."]}